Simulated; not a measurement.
{"formula": "Sm2Mo2O7", "space_group": "I4_1/a", "property": "electronic permittivity and Born charges", "method": {"name": "HSE06 perturbation theory, with the ions held, on the structure from r²SCAN+U (U = 2.7 eV on Mo), in its magnetic order", "program": "our DFT code", "known_error": "In our tests of HSE06 on 15 magnetic insulators, beside four in which it gave no value or didn't finish, the electronic permittivity was typically 6% from the measured one, and no crystal's mean error was much over 10%, except in two compounds of Eu, whose values were 20 and 51% too high, but no tested crystal had 4f in the core or had a moment on a 4d or 5d metal."}, "notes": ["The indices and the reflectance, at normal incidence, hold well below the gap and above the vibrations, and the polarisability is by Clausius and Mossotti's relation. A single permittivity is a mean over directions, and the single index and the reflectance follow from the mean electronic permittivity. The principal indices are listed lowest first, and the birefringence is their spread.", "Tensors have x along a and y in the plane of a and b, and a Born tensor is that of the atom at its site's listed position, with a row for each direction of the field. An element's sites are numbered in the structure's order.", "The structure's stability wasn't tested in HSE06.", "The remaining notes are on the crystal's structure and ground state.", "Sm is calculated as trivalent, with its 4f electrons held in the core, so their moment and levels are left out. Its PAW file is pslibrary's, regenerated with an added f projector that was set by agreement with VASP.", "Sm's empty 4f level may really lie below the conduction band, and narrow the gap.", "The gap in r²SCAN+U may be too narrow, but a U on Mo or W can also open a gap in a crystal that is really a metal.", "r²SCAN+U can choose the wrong magnetic order, or give one to a crystal that really has none.", "With a U, an order of the d orbitals can distort a crystal far more than it really does."], "caution": "Some of these results are doubtful; see the notes after them.", "structure": {"origin_choice": 2, "cell": {"a": 7.381, "c": 10.414}, "sites": [["Sm", "8c", 0, 0, 0], ["Mo", "8d", 0, 0, 0.5], ["O", "4a", 0, 0.25, 0.125], ["O", "8e", 0, 0.25, 0.4164], ["O", "16f", 0.2081, 0.0383, 0.6322]], "relaxed_in": "r²SCAN+U (U = 2.7 eV on Mo)", "starting_structure": "a calculated one from the Materials Project"}, "values": {"electronic_permittivity": 5.98, "refractive_index": 2.45, "principal_refractive_indices": [2.442, 2.442, 2.453], "birefringence": 0.011, "reflectance_below_the_gap": 0.176, "electronic_polarisability_Å3_per_formula_unit": 21.1, "electronic_permittivity_tensor": [[5.96, 0, 0], [0, 5.96, 0], [0, 0, 6.02]], "born_charges_e": [{"site": "Sm", "mean": 4.06, "tensor": [[4.03, 0.05, -0.19], [-0.17, 4.1, 0.1], [0.22, 0.11, 4.04]]}, {"site": "Mo", "mean": 5.49, "tensor": [[5.81, -0.37, -0.9], [-0.3, 5.32, -0.92], [-1.18, -0.73, 5.35]]}, {"site": "O1", "mean": -2.74, "tensor": [[-2.74, -0.04, 0], [0.04, -2.74, 0], [0, 0, -2.72]]}, {"site": "O2", "mean": -2.74, "tensor": [[-1.74, 0.12, 0], [-0.42, -4.4, 0], [0, 0, -2.09]]}, {"site": "O3", "mean": -2.72, "tensor": [[-2.29, -0.57, -0.68], [-0.24, -2.91, -1.03], [-0.49, -1.17, -2.97]]}]}, "ground_state": {"method": "r²SCAN+U", "program": "our DFT code", "energy_above_hull_meV_per_atom": 0, "magnetic_order_without_4f_moments": "ferromagnetic"}, "notes_on_the_results": {"notes": ["Where the gap without exact exchange is narrow or closed, as it is here, HSE06's electronic permittivity can be far off.", "The remaining notes are on the crystal's structure and ground state.", "The crystal's relaxation began in space group Fd-3m with 22 atoms in the primitive cell, and didn't keep that symmetry.", "The gap depends on the magnetic order: on the k-points of the final runs in r²SCAN+U, an order with opposed spins at +13.8 meV per Mo has a gap about 0.3 eV wider than the given order's."]}, "run_times": {"this_property": ["Our DFT code, HSE06 single point (22 atoms, 3×3×3 k-mesh, spin-polarised): 2.4 min on 16 vCPUs (AMD EPYC).", "Our DFT code, HSE06 DFPT permittivity and Born charges with their ground state (22 atoms, 3×3×3 k-mesh, 4×4×4 k-mesh for the field's response in a reduced basis, 2×2×2 k-mesh for the exact exchange in that response, spin-polarised): 57 min on 32 vCPUs (Intel Xeon).", "Together these used 31 vCPU-hours."]}}